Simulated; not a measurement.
{"formula": "SrZrSi2O7", "space_group": "C2", "property": "piezoelectric response", "method": {"name": "r²SCAN, from the Berry phases and stresses of strained cells, the Born charges and the vibrations at Γ, at 0 K", "program": "dft", "known_error": "In our tests of r²SCAN on three crystals like wurtzite, d₃₃ was 2 to 20% from the measured one, and a soft crystal's coefficients, or those whose electrons' and atoms' parts largely cancel, can be much further off."}, "notes": ["The coefficients are the independent ones of one domain, in Voigt's notation, with x along a and y in the plane of a and b. e is for a held strain, and d for a free crystal. Both change sign in the inverted crystal.", "The remaining notes are on the crystal's structure and ground state.", "The gap in r²SCAN is typically 20 to 30% too narrow, by our tests."], "caution": "The crystal's structure or ground state is in some doubt; see the notes after the results.", "values": {"largest_longitudinal_e_C_per_m2": 0.73, "largest_longitudinal_d_pC_per_N": 4.1, "largest_shear_d_pC_per_N": 10.4, "size_of_hydrostatic_d_pC_per_N": 1.3, "largest_longitudinal_g_mV_m_per_N": 39.7, "largest_thickness_coupling_k2_percent": 2.3, "largest_shear_thickness_coupling_k2_percent": 5.9, "largest_clamped_film_e31f_C_per_m2": 1.09, "largest_harvesting_figure_GPa": 9.3, "e_C_per_m2": {"e14": 0.47, "e16": 0.55, "e21": -0.01, "e22": -0.18, "e23": -0.29, "e25": 0.02, "e34": -0.73, "e36": -0.2}, "d_pC_per_N": {"d14": 3.0, "d16": 9.0, "d21": 0.7, "d22": -0.6, "d23": -1.5, "d25": 0.9, "d34": -8.7, "d36": 0.1}, "elastic_constants_GPa": {"C11": 288, "C12": 87.2, "C13": 103, "C22": 189, "C23": 120, "C33": 212, "C44": 84.8, "C55": 92.8, "C66": 52.5, "C15": -12.7, "C25": 45.2, "C35": 20.8, "C46": 24.4}}, "structure": {"cell": {"a": 7.035, "b": 8.757, "c": 4.685, "beta": 100.1}, "sites": [["Sr", "2a", 0, 0, 0], ["Zr", "2a", 0, 0.5996, 0], ["Si", "4c", 0.2095, 0.2761, 0.4257], ["O", "2b", 0, 0.2129, 0.5], ["O", "4c", 0.1364, 0.7808, 0.277], ["O", "4c", 0.1757, 0.4363, 0.2463], ["O", "4c", 0.223, 0.644, 0.7803]], "relaxed_in": "r²SCAN", "starting_structure": "a calculated one from the Alexandria database"}, "ground_state": {"method": "r²SCAN", "program": "dft", "energy_above_hull_meV_per_atom": 30, "magnetic_order": "none"}, "notes_on_the_results": {"notes": ["The longitudinal e is largest in size along (x, y, z) = (−0.08, 0.61, 0.79), at −0.73 C/m². Of that, −0.05 comes from the electrons with the atoms held, and −0.68 from the atoms' shifts, to which the vibration at 57 cm⁻¹ (69% Sr, 15% Zr and 13% O, by kinetic energy) gives −0.46.", "A plate's most nearly longitudinal thickness vibration has a coupling k² of up to 2.3%, with the plate's normal along (x, y, z) = (−0.17, 0.62, 0.76). Along it, the static permittivity with the cell held is 11.8, and the stiffness against stretching is 221 GPa. A shear thickness vibration's k² is up to 5.9%, with the normal along (x, y, z) = (−0.14, 0.00, 0.99). Its motion is along (x, y, z) = (0.00, 1.00, 0.00), with an e of 0.75 C/m² in size and a stiffness at zero field of 77.2 GPa. The static permittivity along that normal is 13.1.", "In a film that its substrate holds in the plane, the transverse coefficient e₃₁,f, which is the charge on its faces for a stretch in the plane, is up to 1.09 C/m² in size, with the film's normal along (x, y, z) = (−0.89, 0.30, 0.34). With that normal, e₃₁,f is −1.09 C/m² for a stretch along (x, y, z) = (0.45, 0.69, 0.57), against +0.37 for one across that. Of the −1.09, −0.05 comes from the electrons with the atoms held, and −1.04 from the atoms' shifts, to which the vibration at 57 cm⁻¹ (69% Sr, 15% Zr and 13% O, by kinetic energy) gives −0.76. The harvesting figure e₃₁,f²/ε is up to 9.3 GPa, with the normal along (x, y, z) = (−0.89, 0.35, 0.29), where the film's relative permittivity is 14.4.", "In size, the largest longitudinal d is 4.1 pC/N, along (x, y, z) = (−0.08, 0.59, 0.80). The largest voltage coefficient g of a plate with electrodes on its faces, which is d over the free crystal's permittivity, both along its normal, is 39.7 mV m/N, along (x, y, z) = (0.00, 0.64, 0.77). The largest shear coefficient of any cut is 10.4 pC/N in size, with the field along (x, y, z) = (−0.77, 0.00, 0.64), and the shear in the plane normal to the field. The hydrostatic coefficient, which is the polarisation that an equal pressure on all sides gives, is 1.3 pC/N in size. For a field along the polar axis, in whichever sense gives the larger result, the least of the three principal strain coefficients is −0.8 pC/N. That is no further from zero than its error of 0.8 pC/N, so its sign isn't settled.", "The remaining notes are on the crystal's structure and ground state.", "Another structure of this formula, a measured one (COD 2009819) in space group P2_1/c, lies 21 meV per atom below the crystal."]}, "run_times": {"this_property": ["r²SCAN DFPT Γ-point phonons, permittivity and Born charges with their ground state (11 atoms, 75 k-points, further k-points of its own for the field's response): 40 s on 16 vCPUs (Intel Xeon).", "r²SCAN single point with Berry-phase polarisation, 9 runs (11 atoms, 150 k-points): 17 to 29 s each on 4 vCPUs (Intel Xeon), summing to 3.2 min.", "Together these used 24 vCPU-minutes."]}}